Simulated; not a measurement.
{"formula": "Cs3KAu4", "space_group": "Pmmm", "property": "electric field gradients and quadrupole couplings", "method": {"name": "r²SCAN", "program": "dft", "known_error": "These runs use's own PAW data, which differ from the ground state's."}, "notes": ["The gradients are for atoms at rest. Vzz is the tensor's principal value of largest size. A coupling is the size of eQVzz/h, for the isotope's tabulated quadrupole moment Q (Stone, IAEA, INDC(NDS)-0833, 2021). A site's number counts its element's sites in the structure's order.", "Spin–orbit coupling is left out, which can move the gradients at and beside Au. In our tests it moved some heavy elements' by next to nothing, and Bi's in Bi₂Se₃ by over half.", "The remaining notes are on the crystal's structure and ground state.", "In an intermetallic compound, boride, carbide or silicide of a transition metal, the gap in r²SCAN can be too wide as well as too narrow."], "values": {"sites": {"Cs1": {"Vzz_1e21_V_per_m2": -1.53, "asymmetry": 0.11, "isotope": "133Cs", "quadrupole_coupling_size_MHz": 0.127, "highest_NQR_line_MHz": 0.027}, "Cs2": {"Vzz_1e21_V_per_m2": 0.82, "asymmetry": 0.31, "isotope": "133Cs", "quadrupole_coupling_size_MHz": 0.068, "highest_NQR_line_MHz": 0.014}, "K": {"Vzz_1e21_V_per_m2": 0.61, "asymmetry": 0.59, "isotope": "39K", "quadrupole_coupling_size_MHz": 0.886, "highest_NQR_line_MHz": 0.468}, "Au1": {"Vzz_1e21_V_per_m2": 1.23, "asymmetry": 0.3, "Vzz_axis": "along b", "isotope": "197Au", "quadrupole_coupling_size_MHz": 16.3, "highest_NQR_line_MHz": 8.25}, "Au2": {"Vzz_1e21_V_per_m2": -1.28, "asymmetry": 0.51, "Vzz_axis": "along b", "isotope": "197Au", "quadrupole_coupling_size_MHz": 16.9, "highest_NQR_line_MHz": 8.79}, "Au3": {"Vzz_1e21_V_per_m2": -0.63, "asymmetry": 0.18, "Vzz_axis": "along b", "isotope": "197Au", "quadrupole_coupling_size_MHz": 8.4, "highest_NQR_line_MHz": 4.22}}}, "structure": {"cell": {"a": 4.192, "b": 5.953, "c": 11.85}, "sites": [["Cs", "1a", 0, 0, 0], ["Cs", "2r", 0, 0.5, 0.2534], ["K", "1c", 0, 0, 0.5], ["Au", "1f", 0.5, 0.5, 0], ["Au", "1h", 0.5, 0.5, 0.5], ["Au", "2s", 0.5, 0, 0.2674]], "relaxed_in": "r²SCAN", "starting_structure": "a calculated one from the Alexandria database"}, "ground_state": {"method": "r²SCAN", "program": "dft", "energy_above_hull_meV_per_atom": 26, "magnetic_order": "none"}, "notes_on_the_results": {"notes": ["By Löwdin's projections in the DFT code, Au1's d orbitals hold 9.81 electrons, and dxy + dx²−y² − (dxz + dyz)/2 − dz² is 0.00, with z along the axis of Vzz; Au2's d orbitals hold 9.86 electrons, and dxy + dx²−y² − (dxz + dyz)/2 − dz² is −0.03, with z along the axis of Vzz; Au3's d orbitals hold 9.85 electrons, and dxy + dx²−y² − (dxz + dyz)/2 − dz² is +0.01, with z along the axis of Vzz. These counts move charge from anions to cations, so they compare only between sites with like neighbours, and to about 0.03 electron. A positive imbalance makes Vzz more positive, but uneven p orbitals, which aren't counted, often outweigh it.", "The gradient at Au1, Au2 and Au3 is less sure than the known error says. Those of linear gold(I) were 11 to 38% too small, and those of square-planar gold(III) up to 1.9 mm/s off, most of all where the measured one is near zero."]}, "run_times": {"this_property": ["r²SCAN single point with electric field gradients (8 atoms, 140 k-points): 36 s on 4 vCPUs (Intel Xeon).", "r²SCAN single point (8 atoms, 140 k-points): 34 s on 4 vCPUs (Intel Xeon).", "Together these used 4.7 vCPU-minutes."]}}